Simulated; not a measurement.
{"fragment": "Mo((CH3)3CN)(NH3)", "formula": "MoC4H12N2", "face": "β-Mo₂N(001)", "about": "Part of a network of reactions for the thermal atomic layer deposition of Mo2N on itself. The slab was cut from the crystal at rev-vdW-DF2's lattice (a = 4.244, c = 7.987 Å), and is 10.3 Å thick, with its lowest 67% of atoms held and Mo and N outermost. In rev-vdW-DF2 it had the lowest surface energy of 12 endings with the film's own formula, of 8 low-index faces that aren't polar, each in its smallest cell. In rev-vdW-DF2's tests of this slab with Cl, CO and an adatom, a finer k-mesh than the energies' moved an energy of adsorption by up to 0.03 eV (1.3%), a wider cell (where the site was the same) by 0.01 eV (0.4%), and more held layers by 0.01 eV (0.6%), where the percentages are of those energies' mean size. In rev-vdW-DF2 3.5% of the bulk crystal's phonon modes are imaginary, down to 125i cm⁻¹, so it may distort, though this slab didn't. By that functional's static energies this ending would take up more N wherever the film is stable, so a lone fragment here binds to a face that would probably be partly covered. Vibrations are taken on a rigid slab, so by the reduced mass the stretch of a bond to one of its N, other than H's, can be a quarter or more too low. The film is taken to be this form of the crystal, though it may grow in another, or be amorphous.", "method": "Plane-wave PAW DFT. rev-vdW-DF2 made the structures and vibrations, from starts that learned potentials proposed, and r²SCAN+rVV10, optB88-vdW and RPBE are single points on those structures. optB88-vdW is close kin to rev-vdW-DF2, so their agreement shows little, and RPBE has no dispersion, so it binds large fragments too weakly. A star marks what is adsorbed. Each fragment is alone in its cell on a clean face, where a film that grows is crowded and rough. Energies are electronic, with no zero-point energy unless they say so. The slab is Mo72N36, with its lowest 72 atoms held, in a cell of 1.08 nm² by 27.5 Å, with a dipole correction. Its k-mesh is 2×2 shifted for structures and 3×3 shifted for energies, which are extrapolated from a Gaussian smearing of 0.2 eV. Each energy had a search for lower electronic states. rev-vdW-DF2's also tested for a magnet, and the other methods have spin only where it found one. Free molecules and solids were relaxed in rev-vdW-DF2 too, in cells and meshes of their own, and each method has one cutoff for them and the slab. Atoms count as bonded within 1.22 times the sum of their covalent radii plus 0.1 Å, and hollows of different stacking aren't told apart. Wavenumbers are with the slab held still, so by the reduced mass the stretch of a bond to one of its atoms is too low, by up to about half where that atom is much the lighter.", "search": "The learned potential PET-MAD relaxed 112 starts, which were made by docking it at random sites. It then tried 96 changes to the lowest. Another learned potential relaxed 144 more starts. DFT relaxed 5 of the proposed structures.", "known_errors": ["Against 9 binding energies of H, O and small molecules on Ru, Rh and Ir, derived from measurements, the mean absolute error was 0.33 eV (29% of the mean size) in rev-vdW-DF2, 0.49 (43%) in r²SCAN+rVV10, 0.33 (29%) in optB88-vdW and 0.29 (25%) in RPBE. In rev-vdW-DF2, all of them were too strong. RPBE's error is mostly that of NH₃ and two alkanes, which it binds too weakly or not at all. In rev-vdW-DF2, 7 differences between them of over 0.2 eV (0.61 on average) were 25% off, and 100% had the right sign. So rev-vdW-DF2 missed our pass mark (0.2 eV and 25%, with differences under 50% off and 85% right in sign). Trends between faces are barely tested. No measured case had a halogen, a precursor or a large ligand, or was on Mo or a compound.", "In all 26 whole reactions that were checked against tabulated enthalpies (of metal halides, carbonyls and RuO₄), all four methods put the way from the gaseous precursor to the film too far uphill, by a mean 1.6 to 1.9 eV a molecule (47% to 57% of the mean size). Their spread doesn't show this error, and how it's shared among the steps is unknown.", "A random 75 early fragments were searched again, about three times as hard and from another seed. In rev-vdW-DF2 that found a state over 0.1 eV lower (3% of a mean formation energy) in 6 of them, by at most 0.8 eV. The larger ones among them had had about 50 to 65 starts on PET-MAD, where later ones have 112."], "first_starts_that_became_something_else_on_PET-MAD": {"Mo((CH3)3CN)* + NH3*": 1}, "formation_energy_eV": {"reaction": "Mo(solid) + 4 CH4(g) + 2 NH3(g) → Mo((CH3)3CN)(NH3)* + 5 H2(g)", "rev-vdW-DF2": 1.85, "r²SCAN+rVV10": 2.09, "optB88-vdW": 1.65, "RPBE": 4.26, "range": "2.61 eV, 106% of their mean size (0.44 eV without RPBE)", "signs": "agree"}, "in_rev-vdW-DF2": {"bonded": "Mo to 4 Mo; N to 2 Mo", "bonds_to_the_slab_Å": {"Mo1–Mo(s)": [2.39, 2.46, 2.97, 3.08], "N15–Mo(s)": [2.16, 2.31]}, "own_bonds_Å": {"C2–C6": 1.54, "C6–C7": 1.53, "C6–C11": 1.54, "Mo1–N15": 1.96, "C6–N15": 1.49, "Mo1–N16": 2.24}, "bader_charge_e": -0.19, "bader_charges_e": {"Mo1": 0.69, "C2": 0.02, "C6": 0.35, "C7": 0.02, "C11": 0.02, "N15": -1.17, "N16": -1.09}, "work_function_eV": {"clean": 4.15, "with_it": 2.96}, "d_band_centre_of_the_bonded_atoms_when_clean_eV": -0.3, "largest_move_of_a_slab_atom_Å": 0.27, "wavenumbers_cm-1": "54 64 72 84 116 140 146 156 179 206 218 235 262 297 335 363 372 387 474 496 571 580 635 765 885 890 905 918 997 1003 1146 1175 1189 1196 1311 1334 1359 1399 1402 1417 1428 1432 1442 1565 1572 2873 2910 2915 2932 2974 2978 2983 2999 3002 3245 3373 3425", "poses_and_their_eV_above_it_on_the_structures_mesh": [["Mo to 4 Mo; N to 2 Mo", 0.0], ["Mo to 4 Mo; N to 1 Mo", 0.02]], "structure_Å": "Mo1 0.00 0.00 1.45; C2 2.20 1.23 3.66; H3 1.10 1.24 3.80; H4 2.47 2.13 3.08; H5 2.68 1.28 4.65; C6 2.64 -0.04 2.90; C7 4.16 -0.03 2.78; H8 4.51 0.89 2.27; H9 4.52 -0.91 2.22; H10 4.62 -0.05 3.78; C11 2.22 -1.30 3.67; H12 1.12 -1.33 3.81; H13 2.51 -2.20 3.10; H14 2.70 -1.34 4.66; N15 1.96 -0.06 1.57; N16 -1.64 -0.11 2.96; H17 -1.68 -1.00 3.48; H18 -1.68 0.66 3.63; H19 -2.49 -0.06 2.38; Mo(s) 2.19 1.40 -0.20; Mo(s) -0.79 -1.43 -0.30; Mo(s) 2.12 -1.33 -0.17; Mo(s) -0.70 1.67 -0.23"}, "run_times": ["a search for a fragment's poses with the learned potential PET-MAD (127 atoms): 2,417 s on 16 vCPUs (Intel Xeon).", "relaxations with a learned potential, and not DFT (127 atoms): 31 s on one shared H100.", "rev-vdW-DF2 relaxation of a slab, 6 runs (108 to 127 atoms): 56 to 1,325 s each on 16 vCPUs (AMD EPYC, Intel Xeon).", "rev-vdW-DF2 single point on a slab, with a search for lower electronic states, 4 runs (108 to 127 atoms): 31 to 1,487 s each on 16 vCPUs (AMD EPYC, Intel Xeon).", "r²SCAN+rVV10 single point on a slab, with a search for lower electronic states, 2 runs (108 to 127 atoms): 227 to 323 s each on 16 vCPUs (AMD EPYC, Intel Xeon).", "optB88-vdW single point on a slab, with a search for lower electronic states, 2 runs (108 to 127 atoms): 95 to 243 s each on 16 vCPUs (Intel Xeon).", "RPBE single point on a slab, with a search for lower electronic states, 2 runs (108 to 127 atoms): 117 to 122 s each on 16 vCPUs (Intel Xeon).", "rev-vdW-DF2 force constants of an adsorbate by finite differences in the DFT code, 4 runs (127 atoms): 753 to 1,906 s each on 16 vCPUs (AMD EPYC, Intel Xeon)."]}